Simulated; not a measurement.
{"formula": "ScMnRhPd", "space_group": "F-43m", "property": "Bader charges", "method": {"name": "r²SCAN, with Bader's analysis of the density", "program": "our DFT code", "known_error": "In our tests on over 100 crystals, our DFT code's and VASP's mean charges of an element differed by 0.01 e in the median, and by about 0.3 e at most, in perchlorates, where our DFT code's match a calculation with all the electrons."}, "notes": ["A Bader charge is not an oxidation state: in a salt it's usually smaller, and in an alloy it also counts how the atoms share the space.", "Our own script averages the atoms' charges, and gives any maximum of the density on a bond between two like atoms of a non-metal or metalloid to those atoms.", "Electrons between the atoms, as in an electride, count as an atom's unless the density has a maximum there.", "The remaining notes are on the crystal's structure and ground state.", "r²SCAN can give a metal moments that are too large, or that the real one lacks, and can choose the wrong order."], "structure": {"cell": {"a": 6.317}, "sites": [["Sc", "4a", 0, 0, 0], ["Mn", "4b", 0.5, 0.5, 0.5], ["Rh", "4c", 0.25, 0.25, 0.25], ["Pd", "4d", 0.75, 0.75, 0.75]], "relaxed_in": "r²SCAN", "starting_structure": "a calculated one from the Alexandria database"}, "values": {"mean_charges_e": {"Sc": 1.61, "Mn": 0.68, "Rh": -1.22, "Pd": -1.07}, "mean_basin_volumes_Å3": {"Sc": 9.8, "Mn": 12.2, "Rh": 20.9, "Pd": 20.0}}, "ground_state": {"method": "r²SCAN", "program": "our DFT code", "energy_above_hull_meV_per_atom": 53, "magnetic_order": "ferromagnetic"}, "run_times": {"this_property": ["Our DFT code, r²SCAN single point with Bader charges (4 atoms, 15×15×15 k-mesh, spin-polarised): 32 s on 4 vCPUs (AMD EPYC)."]}}